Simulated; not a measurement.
{"material": "amorphous Zn₇₉Mg₂₁ oxide", "family": "amorphous oxide semiconductors", "design": {"base": "Zn", "second": "Mg", "second_percent": 21, "third": null, "third_percent": 0, "fourth": null, "fourth_percent": 0}, "nominal_atomic_percent": {"Mg": 10.5, "O": 50.0, "Zn": 39.5}, "method": "One cell of this glass, which learned potentials quenched from the melt and DFT then relaxed. One cell's values scatter about the glass's. Springs kept the hot anions from pairing. So fast a quench leaves more disorder than a real glass has, and the composition may really crystallise or unmix. VASP then calculated the cells in r²SCAN+rVV10 at one k-point, without spin. A cell counts as relaxed if no force is over 0.15 eV/Å. A learned potential proposes how the ions follow a strain or a field, and directions in which it slides are pinned. That can leave one cell's modulus a fifth too high. The moduli are Voigt's averages, an upper bound. Neighbours are counted within 1.32 times the cation's usual distance to its three nearest anions, and their means are over the cations. The mean bond length averages each kind of bond's median. The formation energy is from the elements' crystals and molecules, whose runs had their own cutoff and k-meshes, with no correction. The electrons' responses are plain r²SCAN's. ε∞ is from our DFT code, by perturbation theory on a 3×3×3 mesh, with the cells as VASP had relaxed them. The ions' part of κ is VASP's, with Born charges from a finite field at one k-point. The spectrum is VASP's, of independent electrons on a 3×3×3 mesh, with the empty bands raised by HSE06's shift. Tauc's line is fitted where α is 30,000 to 200,000 per cm, and no gap is given where it ends well below the cells' lowest transitions. The index is at 633 nm, from our DFT code's ε∞, with that spectrum's dispersion.", "check_against_measurements": {"summary": "Against measurements on dense films and bulk glasses of oxides and oxynitrides, this method's mean error, and its root-mean-square error in a change, were: density 1% low and 5% (45 cases); Young's modulus 18% low and 21% (29 cases); index 1% high and 3% (34 cases); dielectric constant κ 3% low and 37% (76 cases); Tauc gap 13% low and 23% (31 cases, and 1 with no value). Over amorphous materials of all sorts, they were 1% high and 2% for 50 bond lengths, and 1% high and 13% for 53 coordination numbers. No formation energy or thermal conductivity was compared. Those cases had ε∞ from VASP's finite field at one k-point, so the index and κ with our DFT code's ε∞ haven't been compared with measurements.", "properties": {"density": {"bar": "met", "least_change_taken_as_resolved": "12%"}, "Young's modulus": {"bar": "missed, with an error in a change of 21% (23% among films), against a bar of 11% and 64% for predicting no change", "least_change_taken_as_resolved": "26%"}, "refractive index": {"bar": "missed, with an error in a change of 4.1% among films, against a bar of 3.5% and 19% for predicting no change", "least_change_taken_as_resolved": "7%"}, "dielectric constant κ": {"bar": "missed, with an error in a change of 37% (45% among films), against a bar of 15% and 90% for predicting no change", "least_change_taken_as_resolved": "57%"}, "mean bond length": {"bar": "missed, with an error in a change of 2.7% among films, against a bar of 2% and 22% for predicting no change", "least_change_taken_as_resolved": "4%"}, "mean coordination number": {"bar": "missed, with an error in a change of 13% (15% among films), against a bar of 10% and 69% for predicting no change", "least_change_taken_as_resolved": "17%"}}}, "atoms_in_the_cell": {"Mg": 10, "O": 49, "Zn": 39}, "density_g_per_cm3": 4.97, "youngs_modulus_gpa": 96.178, "mean_coordination": 4.082, "mean_bond_length_angstrom": 1.979, "formation_energy_ev_per_atom": -1.78, "static_dielectric_constant": 11.138, "refractive_index": 2.039, "bulk_modulus_gpa": 99.298, "shear_modulus_gpa": 35.926, "electronic_dielectric_constant": 3.928, "hse06_gap_between_levels_at_gamma_ev": 2.654, "failures": [], "structure_from_the_learned_potential": {"cubic_cell_side_angstrom": 10.643, "positions_angstrom": {"Mg": [[2.813, 9.806, 9.87], [7.18, 6.922, 4.71], [0.068, 4.615, 8.682], [5.505, 6.991, 7.576], [6.308, 9.798, 3.374], [8.285, 6.55, 10.206], [10.075, 1.416, 10.418], [7.693, 3.608, 0.186], [4.457, 10.495, 7.249], [8.451, 3.688, 5.435]], "O": [[6.922, 7.841, 3.021], [7.069, 6.204, 8.492], [2.59, 0.942, 0.233], [4.059, 6.781, 1.292], [8.146, 1.686, 10.404], [6.877, 5.475, 0.745], [9.319, 4.752, 7.051], [7.862, 9.933, 8.538], [4.002, 3.846, 6.527], [1.89, 8.098, 9.885], [6.536, 3.189, 5.108], [0.199, 7.229, 4.592], [3.118, 3.722, 1.804], [4.453, 9.168, 3.422], [9.797, 7.13, 1.455], [8.291, 5.36, 4.132], [4.22, 6.107, 8.862], [10.403, 10.061, 4.52], [1.447, 5.207, 10.187], [5.74, 1.201, 7.831], [4.569, 9.626, 0.174], [5.447, 6.657, 5.651], [2.542, 9.133, 5.31], [0.07, 1.892, 1.562], [0.198, 9.076, 7.366], [1.228, 1.566, 6.32], [7.03, 10.487, 5.168], [7.242, 8.168, 0.207], [0.308, 2.498, 8.957], [8.091, 10.323, 2.497], [8.36, 2.255, 7.186], [1.729, 9.102, 2.028], [0.108, 4.493, 2.543], [2.101, 1.246, 3.36], [2.975, 6.14, 4.304], [10.556, 10.133, 10.47], [3.228, 3.235, 8.967], [7.631, 3.064, 2.105], [5.445, 8.906, 7.763], [6.398, 3.601, 9.272], [5.325, 4.646, 3.267], [9.478, 2.208, 4.475], [9.725, 7.262, 9.02], [4.259, 0.946, 5.581], [8.177, 7.866, 6.092], [2.778, 0.065, 8.168], [9.205, 4.66, 10.077], [5.613, 1.059, 2.346], [1.386, 5.788, 7.36]], "Zn": [[7.911, 4.09, 8.177], [3.621, 5.373, 2.655], [2.05, 1.662, 8.994], [9.605, 9.294, 8.984], [5.74, 5.37, 9.784], [2.951, 6.566, 10.315], [0.549, 1.233, 4.492], [10.567, 5.249, 0.759], [8.692, 0.361, 4.252], [9.925, 6.11, 3.327], [4.272, 0.786, 1.079], [4.965, 2.891, 8.184], [0.448, 8.386, 0.607], [8.395, 8.541, 1.796], [8.726, 6.598, 7.441], [1.534, 6.175, 5.5], [1.262, 0.339, 1.619], [1.511, 2.976, 2.408], [5.876, 2.75, 3.266], [9.473, 2.964, 2.673], [5.111, 4.743, 5.208], [7.136, 5.0, 2.63], [10.216, 2.066, 7.202], [2.728, 3.79, 0.028], [2.993, 2.303, 6.047], [3.031, 4.919, 7.854], [0.92, 7.468, 8.31], [7.51, 1.204, 8.645], [6.207, 9.202, 9.61], [1.613, 10.169, 6.701], [7.44, 1.087, 1.413], [3.394, 10.634, 4.156], [5.985, 7.203, 1.405], [6.249, 1.502, 5.912], [7.164, 9.399, 6.799], [9.909, 8.595, 5.728], [1.197, 8.775, 3.858], [3.998, 7.744, 4.758], [3.651, 8.651, 1.728]]}}, "structure_relaxed_by_dft": {"cubic_cell_side_angstrom": 10.612, "positions_angstrom": {"Mg": [[2.843, 9.781, 9.832], [7.162, 6.907, 4.693], [0.075, 4.596, 8.662], [5.497, 6.957, 7.558], [6.292, 9.773, 3.36], [8.265, 6.522, 10.177], [10.037, 1.419, 10.384], [7.659, 3.595, 0.191], [4.437, 10.445, 7.196], [8.431, 3.689, 5.423]], "O": [[6.905, 7.822, 3.01], [7.069, 6.142, 8.446], [2.565, 0.934, 0.224], [4.049, 6.762, 1.277], [8.116, 1.687, 10.375], [6.87, 5.463, 0.743], [9.323, 4.727, 7.025], [7.832, 9.915, 8.519], [3.991, 3.843, 6.499], [1.899, 8.089, 9.855], [6.523, 3.19, 5.097], [0.193, 7.215, 4.59], [3.145, 3.691, 1.8], [4.446, 9.134, 3.409], [9.768, 7.094, 1.449], [8.27, 5.347, 4.135], [4.213, 6.088, 8.837], [10.377, 10.031, 4.493], [1.449, 5.173, 10.166], [5.704, 1.175, 7.813], [4.576, 9.616, 0.18], [5.44, 6.641, 5.637], [2.544, 9.097, 5.308], [0.066, 1.905, 1.548], [0.173, 9.076, 7.357], [1.22, 1.579, 6.297], [6.999, 10.452, 5.152], [7.229, 8.139, 0.193], [0.292, 2.486, 8.926], [8.065, 10.295, 2.49], [8.307, 2.266, 7.156], [1.726, 9.064, 2.016], [0.124, 4.477, 2.557], [2.095, 1.231, 3.332], [2.952, 6.13, 4.278], [10.498, 10.103, 10.485], [3.204, 3.214, 8.924], [7.602, 3.05, 2.102], [5.42, 8.869, 7.739], [6.361, 3.577, 9.265], [5.321, 4.641, 3.251], [9.451, 2.207, 4.472], [9.7, 7.245, 9.008], [4.252, 0.953, 5.553], [8.149, 7.842, 6.08], [2.774, 0.056, 8.131], [9.176, 4.636, 10.046], [5.581, 1.051, 2.351], [1.377, 5.781, 7.353]], "Zn": [[7.881, 4.09, 8.16], [3.616, 5.36, 2.644], [2.03, 1.643, 8.953], [9.56, 9.269, 8.985], [5.715, 5.353, 9.772], [2.933, 6.535, 10.283], [0.553, 1.232, 4.474], [10.538, 5.214, 0.764], [8.662, 0.365, 4.242], [9.899, 6.098, 3.325], [4.239, 0.808, 1.083], [4.944, 2.875, 8.156], [0.451, 8.336, 0.605], [8.378, 8.524, 1.779], [8.735, 6.574, 7.407], [1.53, 6.158, 5.492], [1.221, 0.321, 1.604], [1.522, 2.965, 2.396], [5.848, 2.74, 3.264], [9.441, 2.958, 2.666], [5.111, 4.73, 5.191], [7.13, 4.985, 2.623], [10.171, 2.087, 7.162], [2.725, 3.744, 0.028], [2.987, 2.3, 6.027], [3.017, 4.901, 7.829], [0.92, 7.473, 8.28], [7.47, 1.217, 8.626], [6.192, 9.194, 9.581], [1.593, 10.149, 6.675], [7.403, 1.081, 1.406], [3.397, 10.606, 4.131], [5.97, 7.185, 1.398], [6.248, 1.507, 5.91], [7.14, 9.371, 6.787], [9.869, 8.587, 5.711], [1.209, 8.737, 3.846], [3.998, 7.719, 4.749], [3.648, 8.633, 1.715]]}}, "run_times": ["r²SCAN response to a field in our DFT code, 4 runs (98 to 102 atoms): 25 to 31 s each on one H100."]}